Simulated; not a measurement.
{"formula": "Li2NdErSe4", "space_group": "P2/m", "property": "refractive index and optical absorption", "method": {"name": "r²SCAN by independent particles, moved to HSE06's gap, without excitons, local fields, phonons or spin–orbit coupling", "program": "our DFT code", "known_error": "We have no test with 4f electrons held in the core, and in our tests on 54 other crystals with direct gaps over 1.2 eV, it missed the refractive index measured below the gap by 3% on average."}, "notes": ["The 4f electrons of Nd and Er are held in the core, so every transition from or to them is missing, and the real crystal can absorb light below these onsets.", "The onsets share the error of HSE06's gap. In our tests on six semiconductors with 4f electrons in the core, HSE06's gap was narrower than the measured one, mostly an edge of absorption, by 0.35 eV on average and by up to 0.6.", "The remaining notes are on the crystal's structure and ground state.", "Nd and Er are calculated as trivalent, with their 4f electrons held in the core, so those moments and levels are left out. Their PAW files are pslibrary's, regenerated with an added f projector that was set by agreement with VASP.", "The gap in r²SCAN is typically 20 to 30% too narrow, by our tests."], "structure": {"cell": {"a": 6.928, "b": 4.109, "c": 7.126, "beta": 110.04}, "sites": [["Li", "1a", 0, 0, 0], ["Li", "1f", 0, 0.5, 0.5], ["Nd", "1e", 0.5, 0.5, 0], ["Er", "1g", 0.5, 0, 0.5], ["Se", "2m", 0.244, 0, 0.7379], ["Se", "2n", 0.2489, 0.5, 0.2591]], "relaxed_in": "r²SCAN", "starting_structure": "a calculated one from the Alexandria database"}, "values": {"refractive_index_at_long_wavelengths": 2.49, "electronic_permittivity": 6.2, "refractive_index_at_589_nm": 2.68, "refractive_index_at_589_nm_by_polarisation": {"nearly perpendicular to the bc plane": 2.58, "along b": 2.73, "at 3° from c": 2.74}, "birefringence_at_long_wavelengths": 0.117, "birefringence_at_589_nm": 0.16, "abbe_number": null, "onset_of_direct_absorption_at_1_per_μm_eV": 3.2, "onset_above_band_gap_eV": 0.98, "onset_of_direct_absorption_at_10_per_μm_eV": 3.33, "direct_absorption_at_589_nm_per_μm": 0, "efficiency_of_an_ideal_solar_cell_0.5_μm_thick_by_direct_absorption_percent": 4.6}, "ground_state": {"method": "r²SCAN", "program": "our DFT code", "energy_above_hull_meV_per_atom": 7, "magnetic_order_without_4f_moments": "none"}, "notes_on_the_results": {"notes": ["Every transition is moved up by 0.39 eV, which makes the least direct gap 2.23 eV, as in HSE06. That is also its band gap, to within 0.02 eV.", "The transition across r²SCAN's least direct gap, at Γ, is weak: its Kane energy 2|p|²/m is 0.04 eV, as a mean over polarisations. The first transition at that point whose mean Kane energy is 1 eV or more lies 1.07 eV higher.", "Direct absorption that is under 1 per μm, but can still matter in a thick piece, begins at the least direct gap of 2.23 eV.", "Some polarisation reaches 1 per μm at 3.05 eV, and at 3.28 eV all of them do, a spread of 0.23 eV. The first polarisation lies at 46° from c and the last at 30° from c, 75° apart.", "Up to 9 eV, the mean ε₂, smoothed by 0.1 eV, has peaks of 10 at 3.9 eV and 11 at 6.2 eV.", "The mean index rises by 0.1798 from 656 to 486 nm, for an Abbe number of 9.4, which doesn't count, since the crystal absorbs at or near those wavelengths.", "Sunlight (AM1.5G) offers 10.2 mA/cm² above the band gap of 2.22 eV, of which a film 500 nm thick on a mirror, with no reflection at its front, absorbs 2.6. With only the radiative loss of a perfect absorber with that gap, a film's efficiency would be 4.6%."]}, "run_times": {"this_property": ["Our DFT code, HSE06 single point with band energies (8 atoms, 54 k-points, bands at 6 k-points): 88 s on 16 vCPUs (Intel Xeon).", "Our DFT code, r²SCAN single point with independent-particle optics (8 atoms, 96 k-points, 24-point k-mesh for the optics, 92 bands, k·p interpolation between the k-points): 1.8 min on 4 vCPUs (Intel Xeon).", "Our DFT code, r²SCAN single point with independent-particle optics (8 atoms, 96 k-points, 1 k-point for the optics, 25 empty bands): 31 s on 4 vCPUs (Intel Xeon).", "Together these used 33 vCPU-minutes."]}}